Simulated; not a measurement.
{"formula": "NbVMoO6", "space_group": "C2/c", "property": "Bader charges", "method": {"name": "r²SCAN+U (U = 1 eV on V and 2.7 eV on Mo), with Bader's analysis of the density", "program": "our DFT code", "known_error": "In our tests on over 100 crystals, our DFT code's and VASP's mean charges of an element differed by 0.01 e in the median, and by about 0.3 e at most, in perchlorates, where our DFT code's match a calculation with all the electrons."}, "notes": ["A Bader charge is not an oxidation state: in a salt it's usually smaller, and in an alloy it also counts how the atoms share the space.", "Our own script averages the atoms' charges, and gives any maximum of the density on a bond between two like atoms of a non-metal or metalloid to those atoms.", "The remaining notes are on the crystal's structure and ground state.", "The gap in r²SCAN+U may be too narrow, but a U on Mo or W can also open a gap in a crystal that is really a metal.", "r²SCAN+U can choose the wrong magnetic order, or give one to a crystal that really has none.", "With a U, an order of the d orbitals can distort a crystal far more than it really does."], "caution": "The crystal's structure or ground state is in some doubt; see the notes after the results.", "structure": {"cell": {"a": 5.078, "b": 8.718, "c": 8.995, "beta": 91.25}, "sites": [["Nb", "4e", 0, 0.3391, 0.25], ["V", "4e", 0, 0.6665, 0.25], ["Mo", "4a", 0, 0, 0], ["O", "8f", 0.1622, 0.4963, 0.1296], ["O", "8f", 0.1638, 0.1646, 0.1331], ["O", "8f", 0.1647, 0.1667, 0.6292]], "relaxed_in": "r²SCAN+U (U = 1 eV on V and 2.7 eV on Mo)", "starting_structure": "a calculated one from the Alexandria database"}, "values": {"mean_charges_e": {"Nb": 2.82, "V": 1.97, "Mo": 2.43, "O": -1.2}, "mean_basin_volumes_Å3": {"Nb": 8.9, "V": 7.7, "Mo": 10.8, "O": 12.0}}, "ground_state": {"method": "r²SCAN+U", "program": "our DFT code", "energy_above_hull_meV_per_atom": 69, "magnetic_order": "ferromagnetic"}, "notes_on_the_results": {"notes": ["The remaining notes are on the crystal's structure and ground state.", "The crystal's relaxation began in space group P-31c with 18 atoms in the primitive cell, and didn't keep that symmetry.", "The gap depends on the magnetic order: on the k-points of the final runs in r²SCAN+U, an order with opposed spins at +2.1 meV per V or Mo atom has a gap about 0.6 eV wider than the given order's."]}, "run_times": {"this_property": ["Our DFT code, r²SCAN+U single point with Bader charges (72 atoms, 192 k-points, spin-polarised): 10 min on 32 vCPUs (AMD EPYC)."]}}